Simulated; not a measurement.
{"series": "Ni in place of Rh at the grain boundaries of RhAl (CsCl type)", "what_changes": "the boundary", "about": "These values are gathered from the members' own records, and the series may have further members that aren't given here. A pair of members is compared in the methods that have both. The methods disagree on it if two put it in opposite orders, each by more than any stated margin, and it's otherwise too close to tell if one is within that margin. Signs are counted likewise. A percentage is null where the mean size is within the margin. Agreement between methods doesn't show that they're right.", "quantities": [{"quantity": "segregation energy, in eV: the guest's lowest form at the boundary less its lowest in the bulk, so negative where it's bound", "methods_and_checks": ["r²SCAN relaxations, from a learned potential's search, with the other methods as single points on those structures, scaled to their own lattices. They're at 0 K, with one guest in a small periodic cell. A guest is kept to its named sort of site, in the bulk too, though it may prefer another. In our tests on 6 cases in conducting compounds, twice the area moved the lowest segregation energy by 0.03 eV on average (3% of the mean size, and at most 0.05 eV), and the change in the work of separation by 0.02 eV on average (2% of the mean size, and at most 0.03 eV). Harder searches on other potentials found a form over 0.05 eV lower, in the bulk or at the boundary, in 1 of 20 random cases, and on the faces in 1 of 20. The wider cells were of NiAl, RuAl and TiN, the searches were in those, ZrN and TaN, and neither had a silicide or an antisite. Too few measurements could be compared to pass or fail our segregation energies in conducting compounds. Against the only one, a loosely measured free energy in NiAl, r²SCAN bound the guest too strongly, by 438% of the measured size."], "members": [{"member": "Σ3 (112)[1-10] symmetric tilt boundary", "r²SCAN": -0.4, "PBEsol": -0.38, "RPBE": -0.36}, {"member": "Σ5 (310)[001] symmetric tilt boundary", "r²SCAN": -0.62, "PBEsol": -0.6, "RPBE": -0.56}, {"member": "Σ3 (111)[1-10] symmetric tilt boundary", "r²SCAN": -0.2, "PBEsol": -0.18, "RPBE": -0.18}], "agreement": {"margin": 0.05, "all methods": {"on_each_member's_sign": {"agree": 3, "disagree": 0}, "on_each_pair's_order": {"agree": 3, "disagree": 0}}, "PBEsol against r²SCAN": {"on_each_member's_sign": {"agree": 3, "disagree": 0}, "on_each_pair's_order": {"agree": 3, "disagree": 0}, "mean_difference": 0.02, "mean_absolute_difference_as_percent_of_the_mean_size": 4.9, "mean_absolute_difference_in_changes_between_members_as_percent_of_their_mean_size": 0.0}, "RPBE against r²SCAN": {"on_each_member's_sign": {"agree": 3, "disagree": 0}, "on_each_pair's_order": {"agree": 3, "disagree": 0}, "mean_difference": 0.04, "mean_absolute_difference_as_percent_of_the_mean_size": 9.8, "mean_absolute_difference_in_changes_between_members_as_percent_of_their_mean_size": 9.5}}}, {"quantity": "change in the ideal work of separation, in eV for each guest, when the boundary is parted into two free faces, with the guest in its lowest form on or just under either face", "methods_and_checks": ["r²SCAN relaxations, from a learned potential's search, with the other methods as single points on those structures, scaled to their own lattices. They're at 0 K, with one guest in a small periodic cell. A guest is kept to its named sort of site, in the bulk too, though it may prefer another. In our tests on 6 cases in conducting compounds, twice the area moved the lowest segregation energy by 0.03 eV on average (3% of the mean size, and at most 0.05 eV), and the change in the work of separation by 0.02 eV on average (2% of the mean size, and at most 0.03 eV). Harder searches on other potentials found a form over 0.05 eV lower, in the bulk or at the boundary, in 1 of 20 random cases, and on the faces in 1 of 20. The wider cells were of NiAl, RuAl and TiN, the searches were in those, ZrN and TaN, and neither had a silicide or an antisite. Too few measurements could be compared to pass or fail our changes to cohesion in conducting compounds. r²SCAN had the right sign for 0 of 2 guests that mechanical tests find to strengthen NiAl's boundaries, or for 2 of 2 with the guest left where the cut finds it. No other compound was checked."], "members": [{"member": "Σ3 (112)[1-10] symmetric tilt boundary", "r²SCAN": -0.2, "PBEsol": -0.25, "RPBE": -0.15}, {"member": "Σ5 (310)[001] symmetric tilt boundary", "r²SCAN": 0.14, "PBEsol": 0.11, "RPBE": 0.16}, {"member": "Σ3 (111)[1-10] symmetric tilt boundary", "note": "So its faces are metastable, and the value of a guest that disturbs them is unsure by up to about 0.3 eV. ", "r²SCAN": -0.54, "PBEsol": -0.62, "RPBE": -0.51}], "agreement": {"margin": 0.05, "all methods": {"on_each_member's_sign": {"agree": 3, "disagree": 0}, "on_each_pair's_order": {"agree": 3, "disagree": 0}}, "PBEsol against r²SCAN": {"on_each_member's_sign": {"agree": 3, "disagree": 0}, "on_each_pair's_order": {"agree": 3, "disagree": 0}, "mean_difference": -0.0533, "mean_absolute_difference_as_percent_of_the_mean_size": 18.2, "mean_absolute_difference_in_changes_between_members_as_percent_of_their_mean_size": 7.4}, "RPBE against r²SCAN": {"on_each_member's_sign": {"agree": 3, "disagree": 0}, "on_each_pair's_order": {"agree": 3, "disagree": 0}, "mean_difference": 0.0333, "mean_absolute_difference_as_percent_of_the_mean_size": 11.4, "mean_absolute_difference_in_changes_between_members_as_percent_of_their_mean_size": 4.4}}}]}